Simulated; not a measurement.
{"formula": "Sr4AlNbO8", "space_group": "P2_1/c", "property": "spin–orbit splittings at the band edges", "method": {"name": "r²SCAN with spin–orbit coupling", "program": "dft", "known_error": "In our tests on 11 semiconductors with no atom heavier than tellurium, r²SCAN's split-off energies were typically 5% under the measured ones (in Carrier and Wei, arXiv:cond-mat/0403409), while its gaps are usually too narrow, and its spin splittings have had only one test against measurement (Sakano et al., arXiv:1205.3005)."}, "notes": ["The bands, and so the gap, were made self-consistent with spin–orbit coupling, with no atom moved.", "The crystal has an inversion, which with time reversal keeps every level twofold, so no band's spins are split.", "Coordinates of k are in the reciprocal axes of the conventional cell.", "The remaining notes are on the crystal's structure and ground state.", "In a wide-gap oxide of Ti, V, Nb, Ta, Mo or W, the gap in r²SCAN is typically 0 to 15% below the measured edge of absorption, by our tests."], "structure": {"cell": {"a": 7.175, "b": 5.821, "c": 19.715, "beta": 97.55}, "sites": [["Sr", "4e", 0.0019, 0.2499, 0.3651], ["Sr", "4e", 0.2115, 0.2205, 0.5463], ["Sr", "4e", 0.3611, 0.7162, 0.7906], ["Sr", "4e", 0.4738, 0.7516, 0.0966], ["Al", "4e", 0.2321, 0.7163, 0.4428], ["Nb", "4e", 0.1609, 0.2406, 0.7111], ["O", "4e", 0.0026, 0.5108, 0.7442], ["O", "4e", 0.049, 0.7099, 0.8747], ["O", "4e", 0.1604, 0.699, 0.0219], ["O", "4e", 0.2526, 0.0844, 0.9431], ["O", "4e", 0.2885, 0.0333, 0.1617], ["O", "4e", 0.2964, 0.5097, 0.1786], ["O", "4e", 0.3212, 0.2239, 0.2948], ["O", "4e", 0.439, 0.6589, 0.9216]], "relaxed_in": "r²SCAN", "starting_structure": "a calculated one from the Materials Project"}, "values": {"r²SCAN_gap_without_the_coupling_eV": 3.57, "r²SCAN_gap_with_the_coupling_eV": 3.57, "valence_top_at": "Γ", "conduction_bottom_at": "near k = (0.25, 0, −0.5)", "valence_spin_splitting_meV": 0, "valence_spin_splitting_coefficient_α_eV_Å": 0, "conduction_spin_splitting_meV": 0, "conduction_spin_splitting_coefficient_α_eV_Å": 0}, "ground_state": {"method": "r²SCAN", "program": "dft", "energy_above_hull_meV_per_atom": 5, "magnetic_order": "none"}, "notes_on_the_results": {"notes": ["Without the coupling, neither edge is a threefold level that lies clear of the other bands, so no split-off energy is given."]}, "run_times": {"this_property": ["r²SCAN+SOC single point with band energies (56 atoms, 12 k-points, with a search for the band edges over many further k-points): 68 s on 16 vCPUs (AMD EPYC)."]}}